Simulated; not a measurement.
{"formula": "GaP", "space_group": "F-43m", "property": "the elastic constants, and the bulk, shear and Young's moduli", "method": {"name": "small strains, starting from the crystal as relaxed in PBEsol", "program": "our DFT code", "run_in": "PBEsol", "as_run": ["Our DFT code strained the relaxed crystal, in PBEsol."], "in_general": "The cell is strained slightly along each independent direction, its atoms are relaxed, and the elastic constants are read from the stresses, in the ground state's own method and magnetic order. The moduli are Hill's means for a dense polycrystal at 0 K. They say how a perfect crystal gives at first, and nothing of when it yields or breaks. Our DFT code, VASP or ABINIT gives the forces and stresses, and our own scripts fit the constants to them. Outside our DFT code they also relax the atoms, and they correct VASP's stress for its cutoff."}, "notes": ["Our DFT code strained the relaxed crystal, in PBEsol."], "values": {"bulk_modulus_in_GPa": 85, "shear_modulus_in_GPa": 53, "Young's_modulus_in_GPa": 132}, "structure": {"cell": {"a": 5.439}, "sites": [["Ga", "4a", 0, 0, 0], ["P", "4c", 0.25, 0.25, 0.25]], "relaxed_in": "PBEsol", "starting_structure": "a measured one from the Crystallography Open Database"}, "notes_on_the_results": {"notes": ["Elastic constants in GPa (atoms relaxed under strains of about 1%): C₁₁ = 134, C₁₂ = 60.1, C₄₄ = 67.5.", "A polycrystal, by Hill's mean: bulk modulus 84.9 GPa, shear modulus 53.1 GPa, Young's modulus 132 GPa, Poisson's ratio 0.24."]}, "run_times": {"this_calculation": ["Our DFT code, PBEsol relaxation in a fixed cell for the elastic constants, 2 runs (2 atoms, 432 k-points, 3 steps): 4 s each on 4 vCPUs (Intel Xeon)."]}}